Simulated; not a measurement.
{"formula": "Rb2CrPu3O12", "space_group": "C2/m", "property": "magnetic ground state among collinear orders", "method": {"name": "r²SCAN+U (U = 1 eV on Cr and 1 eV on Pu)", "program": "dft", "known_error": "On oxides and halides with a U in our tests, it told rightly whether a magnet has a net moment or is an antiferromagnet in 158 of 184, missed measured ordered moments by 0.3 μB on average, and gave an order to 10 of 11 that really have none."}, "notes": ["The moments are spins alone, and a site's is that within a sphere whose radius is about 0.4 of its atom's shortest bond.", "A label such as Pu1 counts that element's sites, in the structure's order.", "The values with spin–orbit coupling rest on a further run, with no atom moved and the spins started along c. All the others leave it out. A small change in an actinide's spin doesn't show that the coupling matters little.", "The moments on plutonium are the spins alone, without the orbital moment, which opposes the spin and is usually as large or larger. The real moments on plutonium, and their order, may be quite different, or they may vanish.", "In our tests on oxides, the gap in r²SCAN with a U missed measured ones by 0.5 eV on average, and was about as often too wide as too narrow.", "With spin–orbit coupling a gap in r²SCAN+U is usually too narrow, so it needn't be nearer the real one than the gap without.", "With a U, an order of the d orbitals can distort a crystal far more than it really does."], "caution": "Some of these results are doubtful; see the notes after them.", "structure": {"cell": {"a": 12.468, "b": 7.839, "c": 7.204, "beta": 120.37}, "sites": [["Rb", "4i", 0.373, 0, 0.6503], ["Cr", "2a", 0, 0, 0], ["Pu", "2c", 0, 0, 0.5], ["Pu", "4e", 0.25, 0.25, 0], ["O", "4i", 0.0643, 0, 0.312], ["O", "4i", 0.3225, 0, 0.0465], ["O", "8j", 0.1184, 0.1796, 0.0524], ["O", "8j", 0.1442, 0.2045, 0.6919]], "relaxed_in": "r²SCAN+U (U = 1 eV on Cr and 1 eV on Pu)", "starting_structure": "a calculated one from the Alexandria database"}, "values": {"magnetic_order": "ferromagnetic", "kind_of_order_is_decided_in_this_method": true, "net_moment_μB_per_formula_unit": 8.0, "magnetisation_T": 0.31, "site_moments_μB": {"Cr": 2.24, "Pu1": 2.63, "Pu2": 1.41, "O3": -0.12, "O1": -0.17, "O4": -0.12, "O2": -0.13}, "with_spin_orbit": {"sizes_of_spin_moments_μB": {"Cr": 2.24, "Pu": {"from": 1.3, "to": 2.49}, "O": 0.11}, "net_spin_moment_μB_per_formula_unit": 7.81}, "without_it_on_the_same_k_points": {"sizes_of_spin_moments_μB": {"Cr": 2.24, "Pu": {"from": 1.41, "to": 2.63}, "O": 0.13}, "net_spin_moment_μB_per_formula_unit": 8.0}, "list_of_orders": [{"order": "parallel spins", "energy_meV_per_magnetic_atom": 0}, {"order": "spins opposed in none of the Cr–Pu1 pairs at 3.60 Å, 1/4 of the Cr–Pu2 pairs at 3.68 Å, 1/4 of the Pu1–Pu2 pairs at 3.90 Å and half of the Pu2–Pu2 pairs at 3.92 Å", "energy_meV_per_magnetic_atom": 10.7}, {"order": "spins opposed in half of the Cr–Pu1 pairs at 3.60 Å, none of the Cr–Pu2 pairs at 3.68 Å, half of the Pu1–Pu2 pairs at 3.90 Å and none of the Pu2–Pu2 pairs at 3.92 Å", "energy_meV_per_magnetic_atom": 17.4}, {"order": "spins opposed in none of the Cr–Pu1 pairs at 3.60 Å, all of the Cr–Pu2 pairs at 3.68 Å, all of the Pu1–Pu2 pairs at 3.90 Å and none of the Pu2–Pu2 pairs at 3.92 Å", "energy_meV_per_magnetic_atom": 37}, {"order": "Cr opposed to Pu (spins opposed in all of the Cr–Pu1 pairs at 3.60 Å, all of the Cr–Pu2 pairs at 3.68 Å, none of the Pu1–Pu2 pairs at 3.90 Å and none of the Pu2–Pu2 pairs at 3.92 Å)", "energy_meV_per_magnetic_atom": 48}]}, "ground_state": {"method": "r²SCAN+U", "program": "dft", "energy_above_hull_meV_per_atom": 212}, "notes_on_the_results": {"notes": ["By their coarse meshes of k-points, the list's energies can be several meV off.", "The crystal's relaxation began in space group R-3m with 18 atoms in the primitive cell, and didn't keep that symmetry.", "The pairs that O bridges at over 140° are Cr–O–Pu at 3.68 Å (144°).", "This is the lowest state found from 14 collinear starts. The list's distances and energies, per Cr or Pu atom, are from rougher runs with fewer k-points, on the structure relaxed from parallel spins. With the two compared states relaxed and with the full k-points, the best other state lies 9.4 meV per Cr or Pu atom higher. The gap depends on the magnetic order: on the k-points of the final runs in r²SCAN+U, an order with opposed spins at +9.4 meV per Cr or Pu atom has a gap about 0.4 eV wider than the given order's. The list leaves out further states, from +21 up.", "The electrons with a U may settle in several states, and this is the lowest that a search found in this cell. The orbitals with a U have less symmetry than the starting structure, and the atoms were free to follow. A run that starts from free atoms' orbitals, with high parallel spins, ends instead in a metal. That lies 8 meV per atom above the lowest state that a search of the orbitals finds, with both on a starting guess that a learned potential had relaxed and DFT hadn't."]}}